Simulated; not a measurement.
{"formula": "Pd5Ag", "space_group": "Pmmn", "property": "plasma frequency and Fermi velocity", "method": {"name": "r²SCAN", "program": "Our DFT code and BoltzTraP2 26.3.1", "known_error": "In our tests on 28 metals, its plasma frequencies missed the measured ones by 13% in the median and were mostly too high, most of all in the magnets Fe and FeSn, at 1.7 and 2.6 times the measured."}, "notes": ["BoltzTraP2 interpolated the bands from 3440 irreducible k-points. The sums over the Fermi surface are at 300 K, without spin–orbit coupling. The plasma frequency is Drude's, unscreened. All electrons are taken to have one mean free path λ, which isn't calculated. Correlations that make electrons heavier are left out.", "These are the figures of the magnetic order that is given, and can change much with that order."], "caution": "The crystal's structure or ground state is in some doubt; see the notes after the results.", "structure": {"origin_choice": 2, "cell": {"a": 3.932, "b": 8.383, "c": 5.572}, "sites": [["Pd", "2a", 0.25, 0.25, 0.1224], ["Pd", "4e", 0.25, 0.5824, 0.6288], ["Pd", "4e", 0.25, 0.5832, 0.1238], ["Ag", "2a", 0.25, 0.25, 0.6223]], "relaxed_in": "r²SCAN", "starting_structure": "a calculated one from the Alexandria database"}, "values": {"plasma_frequency_eV": 4.99, "rms_fermi_velocity_1e5_m_per_s": 3.68, "resistivity_times_mean_free_path_1e-16_ohm_m2": 10.1, "lowest_plasma_frequency_eV": 4.92, "highest_plasma_frequency_eV": 5.03, "resistivity_times_mean_free_path_along_best_axis_1e-16_ohm_m2": 9.91, "resistivity_times_mean_free_path_along_worst_axis_1e-16_ohm_m2": 10.5, "spin_polarisation_of_current_percent": 28}, "ground_state": {"method": "r²SCAN", "program": "our DFT code", "energy_above_hull_meV_per_atom": 17, "magnetic_order": "ferromagnetic"}, "repeats": [{"of": "a sum over the Fermi surface", "report": ["Fermi surface at 300 K, on the structure that our DFT code relaxed, by BoltzTraP2 on VASP's bands in r²SCAN without spin–orbit coupling.", "The plasma frequency is 5.02 eV along b, 5.00 along c and 4.91 along a, with a root mean square of 4.98. The root-mean-square velocity is 3.65 × 10⁵ m/s.", "With one mean free path for all electrons, the resistivity times that path is 9.89 × 10⁻¹⁶ Ω m² along b, 9.98 along c and 10.4 along a, with a harmonic mean of 10.1.", "The mean plasma frequency is 3.98 eV for the majority spin and 2.98 eV for the minority spin, which add in squares. In this sum the two have 0.27 and 0.82 states per eV and atom, with root-mean-square velocities of 5.85 and 2.53 × 10⁵ m/s. With one relaxation time, the current's spin polarisation is 28%, in favour of the majority spin.", "Each run chooses its own uniform k-mesh, which here has 23,936 points, so part of any difference from another run may be the mesh's.", "A check of the slopes at some points suggests that the interpolation makes the plasma frequency about 4% too low."], "run_times": {"this_calculation": ["BoltzTraP2, band interpolation and Boltzmann transport, 4 runs (12 atoms): from 28 s (30 bands, 1,278 irreducible k-points) to 39 s (28 bands, 486 irreducible k-points) on 4 vCPUs (AMD EPYC), summing to 2.3 min.", "BoltzTraP2, band interpolation and Boltzmann transport (12 atoms, 29 bands, 3,440 irreducible k-points): 75 s on 32 vCPUs (Intel Xeon)."]}}], "notes_on_the_results": {"notes": ["The plasma frequency is 5.03 eV along b, 5.01 along c and 4.92 along a, with a root mean square of 4.99.", "The resistivity times λ is 9.91 × 10⁻¹⁶ Ω m² along b, 10.0 along c and 10.5 along a, with a harmonic mean of 10.1.", "The mean plasma frequency is 4.00 eV for the majority spin and 2.98 eV for the minority spin, which add in squares. In these sums the two spins have 0.26 and 0.81 states per eV and atom, with root-mean-square velocities of 5.98 and 2.53 × 10⁵ m/s. With one relaxation time, the current's spin polarisation is 28%, in favour of the majority spin.", "The remaining notes are on the crystal's structure and ground state.", "Another structure of this formula, one from Alexandria in space group P4/mmm, lies 8 meV per atom below the crystal.", "DFT often gives a metal weak moments that the real one lacks, so this one's may not be real."]}, "run_times": {"this_property": ["Our DFT code, r²SCAN single point with band energies, 23 runs (12 atoms, 500 k-points, spin-polarised): from 39 s (bands at 84 k-points) to 2.5 min (bands at 320 k-points) on 16 vCPUs (Intel Xeon), summing to 25 min.", "BoltzTraP2, band interpolation and Boltzmann transport, 4 runs (12 atoms): from 30 s (28 bands, 84 irreducible k-points) to 50 s (30 bands, 1,278 irreducible k-points) on 4 vCPUs (Intel Xeon), summing to 2.6 min.", "BoltzTraP2, band interpolation and Boltzmann transport (12 atoms, 29 bands, 3,440 irreducible k-points): 74 s on 32 vCPUs (AMD EPYC).", "Together these used 7.6 vCPU-hours."]}}